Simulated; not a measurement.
{"formula": "YBi2O4F", "space_group": "P4/mmm", "property": "effective masses", "method": {"name": "r²SCAN without spin–orbit coupling or phonons, as the bare bands' conductivity masses, averaged over each edge's carriers at 300 K", "program": "The DFT code and BoltzTraP2 26.3.1", "known_error": "In our tests against HSE06 with spin–orbit coupling, r²SCAN's mean masses were 8% off for the electrons of 12 semiconductors and 13% off for the holes of nine, which were mostly too light."}, "notes": ["A carrier's mass is the harmonic mean over directions.", "The distance to the next band is the least at one k-point, among the states within 0.1 eV of the edge.", "Spin–orbit coupling on its heavy atoms can change the masses markedly.", "Coordinates of k are in the reciprocal axes of the conventional cell.", "The remaining notes are on the crystal's structure and ground state.", "The gap in r²SCAN is typically 20 to 30% too narrow, by our tests.", "With spin–orbit coupling a gap in r²SCAN is usually too narrow, so it needn't be nearer the real one than the gap without."], "values": {"electron_mass_mₑ": 0.29, "electron_masses_by_direction_mₑ": {"in the ab plane": 0.26, "along c": 0.37}, "electron_density_of_states_mass_mₑ": 0.29, "effective_density_of_conduction_states_at_300_K_per_cm3": 3.9e+18, "conduction_bottom_at": "Γ", "distance_to_the_next_conduction_band_eV": 3.03, "hole_mass_mₑ": 1.1, "hole_masses_by_direction_mₑ": {"in the ab plane": 2.4, "along c": 0.56}, "hole_density_of_states_mass_mₑ": 4.0, "effective_density_of_valence_states_at_300_K_per_cm3": 2e+20, "valence_top_at": "near k = (0.27, 0, 0)", "distance_to_the_next_valence_band_eV": 0.47}, "structure": {"cell": {"a": 3.803, "c": 8.534}, "sites": [["Y", "1a", 0, 0, 0], ["Bi", "2h", 0.5, 0.5, 0.2951], ["O", "4i", 0, 0.5, 0.163], ["F", "1b", 0, 0, 0.5]], "relaxed_in": "r²SCAN", "starting_structure": "a calculated one from the Open Quantum Materials Database"}, "ground_state": {"method": "r²SCAN", "program": "dft", "energy_above_hull_meV_per_atom": 30, "magnetic_order": "none"}, "run_times": {"this_property": ["r²SCAN single point with band energies, 2 runs (8 atoms, 72 k-points): 12 s (bands at 57 k-points) and 13 s (bands at 56 k-points) on 4 vCPUs (AMD EPYC).", "r²SCAN single point with band energies, 4 runs (8 atoms, 72 k-points): from 7 s (bands at 276 k-points) to 9 s (bands at 320 k-points) on 16 vCPUs (AMD EPYC), summing to 31 s.", "BoltzTraP2, band interpolation and Boltzmann transport (8 atoms, 2 bands, 600 irreducible k-points): 26 s on 4 vCPUs (AMD EPYC).", "Together these used 12 vCPU-minutes."]}}